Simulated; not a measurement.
{"fragment": "Ru(Me-amd)2(CO)2", "formula": "RuC10H18N4O2", "covered_by": "B*, 38 in the cell, or 23.9 a nm²", "abbreviations": {"Me-amd": "N,N'-dimethylacetamidinate, C4H9N2"}, "face": "Ru(0001)", "about": "Part of a network of reactions for the thermal atomic layer deposition of Ru on itself. The slab was cut from the crystal at rev-vdW-DF2's lattice (a = 2.711, c = 4.276 Å), and is 6.4 Å thick, with its lowest 50% of atoms held. In rev-vdW-DF2's tests of this slab with Cl, CO and an adatom, a finer k-mesh than the energies' moved an energy of adsorption by up to 0.01 eV (0.5%), a wider cell (where the site was the same) by 0.01 eV (0.6%), and more held layers by 0.07 eV (3.3%), where the percentages are of those energies' mean size.", "method": "Plane-wave PAW DFT in our DFT code. rev-vdW-DF2 made the structures and vibrations, from starts that learned potentials proposed, and r²SCAN+rVV10, optB88-vdW and RPBE are single points on those structures. optB88-vdW is close kin to rev-vdW-DF2, so their agreement shows little. RPBE has no dispersion, so it binds large fragments too weakly, to the slab and to each other. A star marks what is adsorbed. Energies are electronic, with no zero-point energy unless they say so. PET-MAD ran with D3 dispersion. The slab is Ru100, with its lowest 50 atoms held, in a cell of 1.59 nm² by 27.5 Å, with a dipole correction. Its k-mesh is 2×2 shifted for structures and 3×3 shifted for energies, which are extrapolated from a Gaussian smearing of 0.2 eV. Each energy had a search for lower electronic states. rev-vdW-DF2's also tested for a magnet, and the other methods have spin only where it found one. In a bond or a structure the slab's atoms are marked (s) and the layer's (l), and z is from the slab's highest atom under the layer alone. Atoms count as bonded within 1.22 times the sum of their covalent radii plus 0.1 Å, and hollows of different stacking aren't told apart. Wavenumbers are with the slab held still, so by the reduced mass the stretch of a bond to one of its atoms is too low, by up to about half where that atom is much the lighter. The layer is held still too, so the stretch of a heavy atom's bond to one of its light atoms can be several times too low. The layer serves as the surface. Its atoms stay near their places in the lowest arrangement found in which all touch the slab, and none of the slab's moves by over about 1.8 Å. Each energy is taken against that layer alone. Whatever the equation names is added to the whole layer. Whether such a layer would form, or last at a process's temperature, isn't tested here.", "the_layer_alone_in_rev-vdW-DF2": {"copies_by_their_bonds": {"B to 2 Ru": 17, "B to 3 Ru": 17, "B to 1 Ru": 4}, "contacts_of_bonding_length_between_copies": {"B–B": 65}}, "known_errors": ["Against 9 binding energies of H, O and small molecules on Ru, Rh and Ir, derived from measurements, the mean absolute error was 0.33 eV (29% of the mean size) in rev-vdW-DF2, 0.49 (43%) in r²SCAN+rVV10, 0.33 (29%) in optB88-vdW and 0.29 (25%) in RPBE. In rev-vdW-DF2, all of them were too strong. RPBE's error is mostly that of NH₃ and two alkanes, which it binds too weakly or not at all. In rev-vdW-DF2, 7 differences between them of over 0.2 eV (0.61 on average) were 25% off, and 100% had the right sign. So rev-vdW-DF2 missed our pass mark (0.2 eV and 25%, with differences under 50% off and 85% right in sign). Trends between faces are barely tested. No measured case had a halogen, a precursor or a large ligand, or was on Mo or a compound.", "In all 26 whole reactions that were checked against tabulated enthalpies (of metal halides, carbonyls and RuO₄), all four methods put the way from the gaseous precursor to the film too far uphill, by a mean 1.6 to 1.9 eV a molecule (47% to 57% of the mean size). Their spread doesn't show this error, and how it's shared among the steps is unknown.", "That check is of clean faces. Among spectators only two values were checked, water's binding among O on Ru and CO's barrier to burning among O on Rh (with 0.44 of a layer, against the measured 0.5), and the mean absolute error was 0.18 eV (20% of the mean size) in rev-vdW-DF2, 0.33 (37%) in r²SCAN+rVV10, 0.18 (21%) in optB88-vdW and 0.27 (30%) in RPBE. These are too few for a pass.", "A lower arrangement may exist. A fragment that is no step's reactant has seldom had such a start.", "Of 161 random states and tops on covered faces, a search twice as long from another seed found one lower by over 0.1 eV for 29 (18%), by 1.12 eV at most, and only a higher one for 25. It found one for 1 of the 2 that had none.", "In 14 random cases with no spin in the narrower cells, VASP's r²SCAN+rVV10 gave the saddles' heights over their two ends within 0.008 eV of this program's on average (1.0% of their mean size), and 0.04 eV at worst."], "search": "The learned potential PET-MAD relaxed 112 starts, and then 96 changes to the lowest. The starts brought the free molecule down onto the layer, so a lower form may lie behind a barrier. Another learned potential relaxed the lowest again, with more starts. DFT relaxed 2 of the proposed structures.", "reaction": "Ru(Me-amd)2(CO)2(g) → Ru(Me-amd)2(CO)2*", "its_energy_eV": {"covered": {"rev-vdW-DF2": -2.92, "r²SCAN+rVV10": -3.12, "optB88-vdW": -2.93, "RPBE": -0.61, "range": "2.51 eV, 105% of their mean size (0.20 eV without RPBE)", "signs": "agree"}, "clean": {"rev-vdW-DF2": -4.72, "r²SCAN+rVV10": -5.53, "optB88-vdW": -4.61, "RPBE": -0.78}}, "rise_from_the_clean_face_eV": {"rev-vdW-DF2": 1.8, "r²SCAN+rVV10": 2.4, "optB88-vdW": 1.68, "RPBE": 0.18, "range": "2.22 eV, 147% of their mean size (0.72 eV without RPBE)", "signs": "agree"}, "in_rev-vdW-DF2": {"bonded": "N to 1 B; C to 1 B; O to 1 B", "bonded_on_the_clean_face": "Ru to 2 Ru; N to 1 Ru (×3); H to 1 Ru; N to 2 Ru; C to 1 Ru", "bonds_to_the_slab_Å": {"N12–B(l)": [1.54], "C32–B(l)": [1.63], "O33–B(l)": [1.42]}, "own_bonds_Å": {"Ru1–N6": 2.09, "C2–N6": 1.45, "N6–C7": 1.29, "C7–C8": 1.49, "Ru1–N12": 2.31, "C7–N12": 1.44, "N12–C13": 1.48, "Ru1–N21": 2.2, "C17–N21": 1.44, "N21–C22": 1.33, "C22–C23": 1.5, "Ru1–N27": 2.07, "C22–N27": 1.34, "N27–C28": 1.44, "Ru1–C32": 1.97, "C32–O33": 1.35, "Ru1–C34": 1.82, "C34–O35": 1.17}, "bader_charge_e": -1.35, "bader_charges_e": {"Ru1": 1.13, "C2": 0.34, "N6": -1.13, "C7": 0.95, "C8": 0.01, "N12": -1.29, "C13": 0.31, "C17": 0.37, "N21": -1.14, "C22": 1.02, "C23": 0.01, "N27": -1.11, "C28": 0.37, "C32": 0.0, "O33": -1.33, "C34": 0.9, "O35": -1.13}, "work_function_eV": {"the_layer_alone": 5.3, "with_it": 4.11}, "structure_Å": "Ru1 0.00 0.00 4.56; C2 -2.67 -1.80 4.97; H3 -2.28 -2.58 4.30; H4 -2.41 -2.08 6.00; H5 -3.76 -1.75 4.86; N6 -2.01 -0.55 4.63; C7 -2.60 0.55 4.33; C8 -4.05 0.91 4.42; H9 -4.32 1.57 3.59; H10 -4.25 1.45 5.36; H11 -4.69 0.02 4.38; N12 -1.62 1.51 3.90; C13 -1.77 2.85 4.52; H14 -1.94 2.74 5.60; H15 -0.83 3.40 4.38; H16 -2.59 3.42 4.06; C17 -0.40 1.64 7.59; H18 -0.49 2.74 7.73; H19 0.17 1.25 8.45; H20 -1.41 1.22 7.65; N21 0.20 1.28 6.33; C22 1.37 1.74 5.90; C23 2.27 2.68 6.65; H24 3.00 2.11 7.25; H25 2.82 3.33 5.96; H26 1.69 3.31 7.34; N27 1.67 1.22 4.70; C28 3.01 1.10 4.19; H29 3.55 0.25 4.65; H30 2.96 0.92 3.11; H31 3.60 2.02 4.34; C32 0.14 -0.85 2.79; O33 -0.48 -2.03 2.61; C34 0.80 -1.49 5.24; O35 1.24 -2.48 5.67; B(l) -1.60 1.58 2.36; B(l) 0.86 -0.35 1.42; B(l) -0.41 -2.86 1.46"}, "notes": ["Ru(Me-amd)2(CO)2* is bound differently on the clean face (Ru to 2 Ru; N to 1 Ru (×3); H to 1 Ru; N to 2 Ru; C to 1 Ru), so the two faces' values are of unlike states."], "doubts": ["Some of these results are doubtful; see the notes after them."], "notes_on_the_results": {"doubts": ["Ru(Me-amd)2(CO)2* moves an atom of the slab or the layer by 1.32 Å, so it doesn't simply lie on the face as that was cut."]}, "run_times": ["a search for a fragment's layers with the learned potential PET-MAD (138 atoms): 4,874 s on 16 vCPUs (Intel Xeon).", "anneals by molecular dynamics, and relaxations with a learned potential, and not DFT (138 atoms): 39 s on one shared H100.", "relaxations with a learned potential, and not DFT, 2 runs (138 to 173 atoms): 2 to 40 s each on one shared H100.", "rev-vdW-DF2 relaxation of a slab in our DFT code, 7 runs (138 to 173 atoms): 167 to 2,190 s each on 16 vCPUs (AMD EPYC, Intel Xeon).", "rev-vdW-DF2 single point on a slab in our DFT code, with a search for lower electronic states, 3 runs (138 atoms): 90 to 1,057 s each on 16 vCPUs (AMD EPYC).", "a search for a fragment's poses with the learned potential PET-MAD (173 atoms): 2,021 s on 16 vCPUs (AMD EPYC).", "r²SCAN+rVV10 single point on a slab in our DFT code, with a search for lower electronic states, 2 runs (138 to 173 atoms): 483 to 1,329 s each on 16 vCPUs (AMD EPYC, Intel Xeon).", "optB88-vdW single point on a slab in our DFT code, with a search for lower electronic states, 2 runs (138 to 173 atoms): 162 to 390 s each on 16 vCPUs (AMD EPYC, Intel Xeon).", "RPBE single point on a slab in our DFT code, with a search for lower electronic states, 2 runs (138 to 173 atoms): 101 to 884 s each on 16 vCPUs (AMD EPYC, Intel Xeon).", "a run of our DFT code that needed more memory (173 atoms): 710 s on 16 vCPUs (Intel Xeon).", "rev-vdW-DF2 single point on a slab in our DFT code, with a search for lower electronic states (173 atoms): 643 s on 32 vCPUs (Intel Xeon).", "rev-vdW-DF2 force constants of an adsorbate by finite differences in our DFT code, 6 runs (173 atoms): 1,388 to 5,711 s each on 16 vCPUs (AMD EPYC, Intel Xeon)."]}